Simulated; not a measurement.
{"formula": "Pb4(BO3)2(SO4)", "space_group": "P2_1/c", "property": "relaxed structure and formation energy", "method": {"name": "r²SCAN", "program": "dft", "known_error": "On oxides and halides in our tests, it missed measured formation enthalpies by 0.07 eV per atom and volumes by 1% on average. Its competing phases and elements may have used any of our builds. Put on one zero, their energies agreed within 0.13 meV per atom in nine of ten, but about one magnetic run in fifty ended in another state."}, "notes": ["A learned potential took the relaxation's first steps, and DFT finished it. No distortion of lower symmetry was looked for, except any that an order of spins or orbitals brings, so the crystal may be unstable against one.", "The values with spin–orbit coupling rest on a further run, with no atom moved. All the others leave it out. In our tests on four compounds of Pb, formation energies lay 0.12 eV per atom below measured enthalpies on average without the coupling, and 0.03 below with it.", "The hull is built from a list of measured and predicted phases of these elements, in the same method. Most of those were relaxed by a learned potential and then loosely by DFT, which in a few left the potential's cell as it was.", "Without spin–orbit coupling, which lowers free atoms of Tl, Pb, Bi and Po, the cohesive energy is too high.", "A label such as Pb1 counts that element's sites, in the structure's order.", "Our list of phases has no other structure of this formula, so none was compared.", "The gap in r²SCAN is typically 20 to 30% too narrow, by our tests.", "With spin–orbit coupling a gap in r²SCAN is usually too narrow, so it needn't be nearer the real one than the gap without."], "caution": "Some of these results are doubtful; see the notes after them.", "structure": {"cell": {"a": 6.983, "b": 15.913, "c": 9.572, "beta": 109.64}, "sites": [["Pb", "4e", 0.0023, 0.1816, 0.4241], ["Pb", "4e", 0.138, 0.062, 0.7944], ["Pb", "4e", 0.35, 0.0682, 0.2014], ["Pb", "4e", 0.4535, 0.6718, 0.9118], ["B", "4e", 0.2044, 0.2447, 0.2267], ["B", "4e", 0.267, 0.5025, 1.0003], ["S", "4e", 0.289, 0.6326, 0.5109], ["O", "4e", 0.0594, 0.2015, 0.7439], ["O", "4e", 0.0925, 0.5961, 0.5051], ["O", "4e", 0.1819, 0.5095, 0.8475], ["O", "4e", 0.2316, 0.0676, 0.5736], ["O", "4e", 0.257, 0.2445, 0.1014], ["O", "4e", 0.2835, 0.1828, 0.3337], ["O", "4e", 0.2983, 0.7236, 0.5514], ["O", "4e", 0.3173, 0.624, 0.3649], ["O", "4e", 0.3904, 0.5667, 0.0764], ["O", "4e", 0.4569, 0.5898, 0.6287]], "relaxed_in": "r²SCAN", "before_relaxation": {"source": "a measured one from the Crystallography Open Database", "space_group": "P2_1/c", "cell": {"a": 6.936, "b": 15.878, "c": 9.605, "beta": 110.77}, "sites": [["Pb", "4e", 0.0065, 0.1779, 0.4249], ["Pb", "4e", 0.1447, 0.0603, 0.7964], ["Pb", "4e", 0.3497, 0.0714, 0.2047], ["Pb", "4e", 0.4379, 0.6756, 0.9053], ["B", "4e", 0.2041, 0.2479, 0.2257], ["B", "4e", 0.263, 0.5039, 0.9989], ["S", "4e", 0.2847, 0.6338, 0.512], ["O", "4e", 0.0576, 0.1973, 0.7388], ["O", "4e", 0.0853, 0.5986, 0.4966], ["O", "4e", 0.1791, 0.5066, 0.8438], ["O", "4e", 0.2309, 0.0648, 0.5754], ["O", "4e", 0.2607, 0.2471, 0.1042], ["O", "4e", 0.2796, 0.1848, 0.3329], ["O", "4e", 0.2956, 0.7232, 0.5596], ["O", "4e", 0.3177, 0.631, 0.369], ["O", "4e", 0.3844, 0.5701, 0.0724], ["O", "4e", 0.4489, 0.589, 0.6284]]}}, "values": {"formation_energy_eV_per_atom": -1.805, "energy_above_hull_meV_per_atom": 2, "cohesive_energy_eV_per_atom": 5.04, "band_gap_eV": 3.49, "gap_is_direct": false, "least_direct_gap_eV": 3.62, "density_g_per_cm3": 6.91, "volume_Å3_per_atom": 14.73, "magnetic_order": "none", "formation_energy_with_spin_orbit_eV_per_atom": -1.729, "band_gap_with_spin_orbit_eV": 3.23, "least_direct_gap_with_spin_orbit_eV": 3.36, "dimensions_of_bonding": 3, "is_polar": false, "nearest_neighbours_Å": {"B–O": 1.37, "S–O": 1.47, "Pb–O": 2.29}, "neighbours": {"Pb1": "7 O at 2.32 to 3.05 Å [1 more O at 3.29 Å]", "Pb2": "5 O (3 at 2.30 to 2.42 and 2 at 2.71 to 2.94 Å) [1 more O at 3.20 Å]", "Pb3": "6 O (3 at 2.29 to 2.44 and 3 at 2.75 to 2.96 Å) [1 more O at 3.09 Å]", "Pb4": "6 O at 2.44 to 3.01 Å [1 more O at 3.14 Å]", "B1 and B2": "3 O at 1.37 to 1.39 Å", "S": "4 O (1 at 1.47, 1 at 1.48 and 2 at 1.49 Å)", "O1": "1 B at 1.38 Å and 3 Pb (1 at 2.30, 1 at 2.66 and 1 at 2.97 Å)", "O2 and O8": "1 S at 1.47 to 1.48 Å and 1 Pb at 2.75 to 2.94 Å (S–O–Pb 130 to 139°)", "O3 and O9": "1 B at 1.38 to 1.39 Å and 2 Pb at 2.29 to 2.44 Å", "O4 and O6": "1 B at 1.38 to 1.39 Å and 3 Pb at 2.35 to 2.72 Å", "O5": "1 B at 1.37 Å and 3 Pb (1 at 2.32, 1 at 2.46 and 1 at 2.96 Å)", "O7": "1 S at 1.49 Å and 2 Pb at 2.59 and 2.66 Å", "O10": "1 S at 1.49 Å and 3 Pb (1 at 2.71, 1 at 2.78 and 1 at 3.01 Å)"}, "shortest_distances_of_other_pairs_Å": {"Pb–B": 2.89, "Pb–Pb": 3.59}, "lowest_mixture_of_other_formulas": [{"formula": "Pb2B2O5", "space_group": "P1", "share_of_atoms": 0.529, "formation_energy_eV_per_atom": -2.056, "structure_is_from": "the Materials Project"}, {"formula": "Pb2O(SO4)", "space_group": "C2/m", "share_of_atoms": 0.471, "formation_energy_eV_per_atom": -1.526, "structure_is_from": "the Materials Project"}], "energy_above_that_mixture_meV_per_atom": 2}, "measured": ["Measured at 294 K: a = 6.936 Å, b = 15.878 Å, c = 9.605 Å and β = 110.77° (Ruan et al., Journal of Solid State Chemistry, 2018; COD 1561146). The relaxed volume is 1.3% larger. In the measured cell, the relaxed fractional coordinates put every atom within 0.12 Å of its measured place.", "Measured: band gap 4.03 eV (monoclinic).", "Measured: density 7 g/cm³ (monoclinic, X-ray density).", "Measured: volume 14.55 Å³/atom (294 K, diffraction)."], "notes_on_the_results": {"notes": ["Through its 5 to 7 O, each Pb shares a face with 0 to 1 Pb, edges with 1 to 2 Pb and 0 to 2 B, and corners with 3 to 7 Pb, 1 to 4 B and 2 S. Through its 3 O, B1 shares edges with 3 Pb, and corners with 3 Pb. Through its 3 O, B2 shares corners with 7 Pb. Through its 4 O, S shares corners with 8 Pb.", "The formation energy is relative to fcc Pb, α-rhombohedral B, orthorhombic S₈ and O₂ molecules.", "The relaxed crystal is itself among the listed phases, and the Materials Project or the COD lists a sample in its space group.", "No moments survive from a start with parallel spins.", "The band gap is indirect, from the zone-boundary point k = (0, 0.5, 0.5) to Γ. The least direct gap lies at Γ. Here k is in the reciprocal axes of the conventional cell.", "Its band edges weren't searched for again with spin–orbit coupling, so its gap with that may be too wide."]}, "run_times": {"relaxation_and_ground_state": ["The learned potential PET-MAD, first guess at the structure, which DFT may not use (68 atoms): 17 s on 4 vCPUs (Intel Xeon).", "r²SCAN single point, 2 runs (68 atoms): 16 s (8 k-points) and 42 s (12 k-points, spin-polarised) on 16 vCPUs.", "r²SCAN relaxation, 2 runs (68 atoms): 56 s (40 k-points, 2 steps) and 69 s (12 k-points, 10 steps) on 16 vCPUs.", "r²SCAN single point with band energies, 2 runs (68 atoms, 12 k-points): 39 s (bands at 25 k-points) and 45 s (bands at 49 k-points) on 16 vCPUs (AMD EPYC).", "r²SCAN+SOC single point with band energies (68 atoms, 8 k-points, bands at 14 k-points): 99 s on 16 vCPUs (Intel Xeon).", "Together these used 99 vCPU-minutes."]}}